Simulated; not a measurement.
{"material": "amorphous SiO₂/largely crystalline HfO₂ with an oxide layer of 75% Ta and 25% P", "family": "dipole layers between amorphous silica and largely crystalline hafnia", "design": {"dopant": "Ta", "codopant": "P", "share": 25}, "added_cations_1e14_per_cm2": {"P": 1.81, "Ta": 5.44}, "method": "Learned potentials made this structure. NEP89 quenched the two films, and PET-MAD relaxed them, and then, with every mass set to 25 u, melted the middle of the stack at 5000 K, held it at 3200 K for 4.5 ps, cooled it to 1400 K in 9 ps and then to 100 K, and relaxed it. r²SCAN at 500 eV (PAW, Γ point, dipole correction) then relaxed it for up to 12 steps, towards 0.12 eV/Å. Atoms tagged 0 stayed where the potentials put them, and those tagged 2 moved as one body. The undoped stacks' and crystalline oxides' values were calculated beforehand in the DFT code, with the same PAW files. A threshold shift is the vacuum step of a blank, which is the same stack with a layer of HfO₂, less this stack's. In trials with P alone, no chain of bonds joined the silica to the hafnia in 3 of 16 cells. The shift of such a cell is that of two separate faces with the oxide between them, and not of a bonded gate stack.", "check_against_measurements": "This method missed its check: for six elements, differences between mean shifts were 0.32 V off, where 0.25 was allowed and predicting no change gives 0.44. That supports a large change's direction, and not its size. The other quantities are unchecked.", "limits": "There is no silicon channel, gate metal or fixed charge, and the layer was put at the interface by hand. The potentials have no explicit long-range electrostatics. PET-MAD's energies favour large dipoles more than r²SCAN's do, so it probably exaggerates differences between layers. The slab's free faces can set its gap. The melt's height is fixed by an assumed volume for each oxide, which the added thickness mostly repeats.", "note": "This is one small glass. Its step scatters from glass to glass by 0.6 to 1.2 V, depending on the layer, so only the mean of many is a prediction. A state's shares are as the DFT code divides it among the atoms, and another division would give other shares.", "zero_of_the_shifts": "The blank only adds HfO₂ to HfO₂, which should shift nothing, yet its vacuum step lies 0.26 ± 0.05 V from that of the stack with no layer, for an unknown cause. So the zero of these shifts is unsure by about that much, and those from the blank were mostly more negative than the measured ones. This layer's mean shift is negative from the blank and positive from the stack with no layer, so the calculation doesn't show which way it moves a threshold.", "threshold_shift_of_all_cells_V": {"mean": -0.209, "standard_error": 0.077, "cells": 125, "mean_from_the_stack_with_no_layer": 0.042}, "r2SCAN": {"vacuum_step_hafnia_less_silica_eV": -1.663, "slab_gap_eV": 3.836, "highest_filled_state_shares": {"O": 0.94, "Si": 0.0, "Hf": 0.05, "Ta": 0.01, "P": 0.0}, "lowest_empty_state_shares": {"O": 0.35, "Si": 0.01, "Hf": 0.05, "Ta": 0.58, "P": 0.0}, "threshold_shift_V": 0.163, "largest_force_left_eV_per_angstrom": 0.066, "dopants": {"P": {"effective_coordination_number": 3.87, "oxygen_bond_angstrom": 1.532, "share_of_its_oxygens_on_Si": 0.25, "share_of_its_oxygens_on_Hf": 0.25}, "Ta": {"effective_coordination_number": 4.89, "oxygen_bond_angstrom": 1.928, "share_of_its_oxygens_on_Si": 0.21, "share_of_its_oxygens_on_Hf": 0.42}}, "Si_O_Si_bridges": 44, "oxygens_on_one_Si": 8, "O_O_bonds": 0}, "structure_from_the_learned_potentials": {"cell_angstrom": [10.5, 10.5, 30.0], "elements": "O Si O O O O Si O O O Si O O O Si O O Si O Si O Si O O O Si O Si Si O Si Si O O O O Si O O O O O Si O O O O O Si Si Si Si O O O O O O O O Si O O Si Si Si O O Si O Si O O Hf O Hf Hf Hf Hf O Hf O Hf Hf O O Hf O Hf O Hf O Hf O O Hf O O O Hf O Hf O O O O O O O O O O Hf O O O O O O O O O O O Hf Hf Hf O Hf O O Hf O O O O Hf O Hf O Hf O O O O O Ta O O O O O P O O O Ta Ta O O P O O O Ta O O Ta O O Ta O", "tags": "0101000010011010010001010111010000100011110111101101010110111110100100111122112212211212121122221111122122211221212221111222122111121211122221211111111111111111111111111111", "positions_angstrom": [[2.121, 7.28, 5.36], [6.394, 8.586, 10.102], [10.264, 1.556, 8.095], [5.538, 1.947, 11.543], [2.691, 8.242, 7.85], [8.355, 8.876, 6.915], [4.831, 10.38, 6.244], [0.05, 10.174, 6.135], [5.544, 9.771, 10.813], [6.27, 8.581, 8.483], [0.687, 0.964, 6.872], [10.306, 8.895, 11.406], [1.524, 2.495, 9.96], [10.127, 7.461, 5.732], [0.359, 5.287, 12.466], [0.096, 8.623, 8.147], [5.405, 4.219, 6.51], [5.991, 5.539, 10.176], [1.073, 3.748, 7.7], [0.381, 2.865, 8.855], [3.674, 9.359, 5.666], [8.441, 1.642, 13.043], [3.021, 3.514, 5.837], [7.43, 4.791, 10.201], [0.8, 4.905, 5.377], [4.867, 3.388, 12.031], [5.288, 4.093, 13.42], [7.544, 0.137, 15.354], [0.868, 6.426, 5.944], [4.997, 4.609, 11.0], [1.425, 3.586, 6.125], [3.498, 0.993, 8.467], [4.831, 1.484, 5.77], [4.603, 10.494, 7.837], [8.333, 8.256, 13.122], [6.742, 6.724, 6.753], [9.913, 8.779, 6.685], [4.023, 2.496, 8.069], [3.574, 0.772, 10.076], [0.991, 2.322, 12.588], [7.918, 8.867, 10.558], [8.202, 2.816, 11.923], [6.857, 8.356, 6.997], [1.423, 4.64, 11.426], [0.771, 6.829, 12.62], [9.646, 3.517, 9.703], [6.027, 7.094, 10.661], [1.055, 6.288, 7.563], [1.107, 7.966, 11.505], [0.505, 2.891, 14.074], [1.317, 7.613, 8.453], [8.664, 4.017, 10.901], [0.813, 2.128, 5.722], [9.388, 5.15, 11.809], [2.126, 0.716, 7.614], [7.008, 0.757, 16.752], [3.327, 2.947, 11.979], [6.137, 9.443, 6.001], [8.725, 0.272, 12.229], [1.428, 7.351, 10.036], [4.674, 0.563, 11.278], [9.594, 2.1, 14.069], [2.362, 8.796, 12.061], [5.452, 5.758, 7.124], [8.81, 9.223, 11.842], [3.242, 7.932, 6.332], [4.287, 6.706, 6.517], [4.031, 0.209, 12.749], [4.372, 2.923, 6.526], [5.309, 5.519, 8.73], [1.837, 3.076, 11.446], [2.588, 0.19, 15.493], [0.852, 9.965, 13.886], [9.503, 8.267, 20.457], [2.527, 3.373, 22.618], [4.278, 4.787, 23.104], [4.42, 5.81, 19.068], [9.588, 3.154, 20.53], [4.277, 10.034, 23.118], [6.032, 5.899, 22.824], [4.408, 0.416, 19.373], [9.526, 3.369, 22.622], [0.777, 4.785, 23.104], [2.551, 8.555, 20.576], [7.778, 3.092, 17.844], [2.527, 0.647, 22.822], [6.185, 8.199, 20.569], [4.276, 8.66, 24.59], [0.661, 0.565, 19.334], [7.773, 3.412, 24.577], [5.83, 2.566, 17.22], [9.308, 6.85, 18.824], [9.528, 2.118, 24.206], [2.526, 8.621, 22.634], [4.274, 3.415, 24.575], [0.778, 10.033, 23.118], [7.734, 8.753, 17.68], [4.338, 0.987, 17.42], [9.113, 10.209, 15.569], [0.596, 5.753, 18.905], [7.866, 7.277, 21.009], [7.779, 4.785, 23.108], [0.777, 6.219, 24.635], [7.793, 9.784, 20.795], [4.278, 0.976, 24.634], [6.024, 3.375, 22.62], [6.025, 8.622, 22.634], [2.541, 9.97, 19.14], [7.748, 3.981, 20.886], [0.778, 0.975, 24.636], [0.78, 3.414, 24.575], [6.333, 6.726, 18.983], [2.528, 7.366, 24.214], [4.362, 4.595, 20.935], [7.783, 6.219, 24.638], [9.527, 0.642, 22.827], [6.029, 0.647, 22.824], [0.979, 7.303, 20.164], [9.713, 9.628, 18.945], [5.876, 9.575, 19.092], [0.765, 9.741, 21.015], [9.529, 5.897, 22.82], [9.526, 8.618, 22.633], [4.277, 6.22, 24.634], [5.897, 3.213, 20.48], [7.776, 10.032, 23.12], [6.028, 2.123, 24.205], [9.862, 3.151, 16.353], [2.482, 3.319, 20.395], [9.209, 1.475, 19.511], [4.11, 2.04, 20.583], [2.528, 2.124, 24.204], [3.548, 7.171, 17.722], [2.526, 5.899, 22.819], [3.908, 3.176, 16.464], [5.381, 4.02, 18.666], [7.771, 0.016, 18.802], [7.778, 0.974, 24.64], [9.529, 7.365, 24.214], [0.778, 8.66, 24.59], [6.029, 7.368, 24.215], [4.264, 9.745, 21.079], [7.773, 8.659, 24.591], [4.202, 7.272, 20.447], [6.278, 1.582, 19.273], [6.326, 3.82, 15.745], [2.546, 6.964, 16.217], [0.887, 2.035, 20.747], [6.456, 6.807, 13.948], [1.577, 2.523, 15.211], [8.599, 5.262, 16.939], [0.662, 4.579, 20.855], [7.487, 7.881, 14.382], [6.104, 6.337, 16.485], [0.784, 0.72, 17.223], [3.178, 8.179, 14.692], [0.494, 10.048, 15.774], [2.657, 1.854, 16.697], [2.199, 2.21, 18.584], [0.4, 4.516, 13.889], [8.996, 3.832, 17.315], [6.783, 9.22, 14.829], [1.212, 5.916, 16.986], [8.356, 7.382, 15.506], [2.748, 9.694, 13.728], [2.545, 4.943, 19.11], [9.877, 4.081, 18.684], [7.672, 6.928, 17.526], [1.086, 8.409, 16.321], [7.281, 1.191, 14.129], [5.515, 5.286, 14.976], [3.689, 5.682, 15.323]]}, "structure_after_r2SCAN": {"cell_angstrom": [10.5, 10.5, 30.0], "elements": "O Si O O O O Si O O O Si O O O Si O O Si O Si O Si O O O Si O Si Si O Si Si O O O O Si O O O O O Si O O O O O Si Si Si Si O O O O O O O O Si O O Si Si Si O O Si O Si O O Hf O Hf Hf Hf Hf O Hf O Hf Hf O O Hf O Hf O Hf O Hf O O Hf O O O Hf O Hf O O O O O O O O O O Hf O O O O O O O O O O O Hf Hf Hf O Hf O O Hf O O O O Hf O Hf O Hf O O O O O Ta O O O O O P O O O Ta Ta O O P O O O Ta O O Ta O O Ta O", "tags": "0101000010011010010001010111010000100011110111101101010110111110100100111122112212211212121122221111122122211221212221111222122111121211122221211111111111111111111111111111", "positions_angstrom": [[2.121, 7.28, 5.36], [6.422, 8.559, 10.083], [10.264, 1.556, 8.095], [5.565, 1.942, 11.411], [2.691, 8.242, 7.85], [8.355, 8.876, 6.915], [4.831, 10.38, 6.244], [0.05, 10.174, 6.135], [5.618, 9.769, 10.789], [6.27, 8.581, 8.483], [0.687, 0.964, 6.872], [10.359, 8.883, 11.365], [1.534, 2.487, 9.935], [10.127, 7.461, 5.732], [0.367, 5.276, 12.437], [0.096, 8.623, 8.147], [5.405, 4.219, 6.51], [5.973, 5.546, 10.174], [1.073, 3.748, 7.7], [0.381, 2.865, 8.855], [3.674, 9.359, 5.666], [8.418, 1.601, 12.903], [3.021, 3.514, 5.837], [7.416, 4.814, 10.191], [0.8, 4.905, 5.377], [4.866, 3.347, 11.932], [5.34, 4.003, 13.316], [7.549, 0.058, 15.173], [0.868, 6.426, 5.944], [4.951, 4.612, 10.958], [1.425, 3.586, 6.125], [3.498, 0.993, 8.467], [4.831, 1.484, 5.77], [4.603, 10.494, 7.837], [8.34, 8.224, 12.996], [6.742, 6.724, 6.753], [9.913, 8.779, 6.685], [4.023, 2.496, 8.069], [3.57, 0.73, 10.065], [0.961, 2.328, 12.525], [7.975, 8.791, 10.45], [8.184, 2.815, 11.838], [6.857, 8.356, 6.997], [1.453, 4.64, 11.417], [0.798, 6.816, 12.616], [9.649, 3.547, 9.669], [6.012, 7.094, 10.667], [1.055, 6.288, 7.563], [1.14, 7.93, 11.477], [0.443, 2.86, 14.012], [1.317, 7.613, 8.453], [8.66, 4.039, 10.859], [0.813, 2.128, 5.722], [9.402, 5.162, 11.764], [2.126, 0.716, 7.614], [7.042, 0.687, 16.576], [3.332, 2.89, 11.942], [6.137, 9.443, 6.001], [8.716, 0.252, 12.063], [1.423, 7.289, 10.019], [4.72, 0.545, 11.215], [9.562, 2.021, 13.944], [2.434, 8.743, 11.963], [5.452, 5.758, 7.124], [8.845, 9.193, 11.73], [3.242, 7.932, 6.332], [4.287, 6.706, 6.517], [4.112, 0.198, 12.694], [4.372, 2.923, 6.526], [5.309, 5.519, 8.73], [1.844, 3.069, 11.416], [2.634, 0.128, 15.362], [0.924, 9.952, 13.727], [9.518, 8.181, 20.233], [2.534, 3.264, 22.389], [4.284, 4.678, 22.875], [4.427, 5.735, 18.836], [9.596, 3.078, 20.3], [4.284, 9.925, 22.889], [6.038, 5.79, 22.595], [4.424, 0.345, 19.171], [9.533, 3.26, 22.393], [0.784, 4.675, 22.875], [2.567, 8.469, 20.345], [7.784, 3.042, 17.703], [2.534, 0.538, 22.593], [6.189, 8.108, 20.345], [4.283, 8.551, 24.36], [0.668, 0.475, 19.132], [7.78, 3.302, 24.348], [5.864, 2.499, 17.006], [9.328, 6.772, 18.612], [9.535, 2.009, 23.977], [2.533, 8.512, 22.405], [4.28, 3.306, 24.346], [0.785, 9.923, 22.889], [7.742, 8.674, 17.511], [4.378, 0.923, 17.234], [9.111, 10.118, 15.353], [0.623, 5.675, 18.691], [7.878, 7.201, 20.778], [7.786, 4.676, 22.878], [0.784, 6.11, 24.406], [7.805, 9.692, 20.586], [4.285, 0.867, 24.405], [6.031, 3.265, 22.391], [6.032, 8.513, 22.405], [2.553, 9.9, 18.929], [7.76, 3.908, 20.675], [0.785, 0.866, 24.407], [0.787, 3.304, 24.346], [6.346, 6.631, 18.788], [2.534, 7.257, 23.984], [4.376, 4.518, 20.708], [7.79, 6.109, 24.409], [9.534, 0.532, 22.598], [6.036, 0.538, 22.595], [0.997, 7.223, 19.94], [9.725, 9.552, 18.733], [5.885, 9.503, 18.889], [0.776, 9.649, 20.793], [9.535, 5.788, 22.591], [9.532, 8.509, 22.404], [4.284, 6.111, 24.404], [5.91, 3.14, 20.252], [7.783, 9.923, 22.891], [6.034, 2.014, 23.976], [9.816, 3.051, 16.148], [2.501, 3.242, 20.175], [9.213, 1.396, 19.31], [4.128, 1.965, 20.382], [2.535, 2.014, 23.974], [3.526, 7.109, 17.53], [2.533, 5.79, 22.59], [3.97, 3.083, 16.179], [5.365, 3.929, 18.441], [7.779, -0.053, 18.607], [7.784, 0.864, 24.41], [9.536, 7.256, 23.984], [0.784, 8.551, 24.36], [6.036, 7.259, 23.986], [4.27, 9.651, 20.855], [7.78, 8.55, 24.362], [4.201, 7.183, 20.22], [6.298, 1.5, 19.085], [6.409, 3.782, 15.59], [2.542, 6.896, 16.014], [0.898, 1.962, 20.518], [6.451, 6.746, 13.791], [1.55, 2.457, 15.1], [8.602, 5.186, 16.725], [0.671, 4.499, 20.63], [7.475, 7.819, 14.227], [6.087, 6.274, 16.332], [0.798, 0.647, 17.048], [3.262, 8.124, 14.561], [0.502, 9.996, 15.585], [2.702, 1.793, 16.509], [2.256, 2.157, 18.38], [0.354, 4.488, 13.851], [8.988, 3.764, 17.119], [6.759, 9.148, 14.681], [1.203, 5.841, 16.77], [8.345, 7.313, 15.346], [2.829, 9.649, 13.614], [2.557, 4.863, 18.886], [9.908, 4.005, 18.458], [7.692, 6.853, 17.346], [1.081, 8.349, 16.107], [7.249, 1.114, 13.962], [5.521, 5.218, 14.83], [3.681, 5.598, 15.154]]}, "run_times": ["melt and quench of 2 cells with the learned potential PET-MAD, 64 runs (172 atoms): 3,131 to 8,071 s each on 4 vCPUs (AMD EPYC).", "r²SCAN relaxation, 128 runs (172 atoms): 114 to 1,486 s each on 16 vCPUs (AMD EPYC, Intel Xeon).", "HSE06 single point, 4 runs (172 atoms): 612 to 1,026 s each on 16 vCPUs (AMD EPYC, Intel Xeon)."]}